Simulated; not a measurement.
{"series": "an adatom's exchange into the top layer, as the top layers change (dopant: As; crystal: Si; face: (001)-2×1; cover: none)", "what_changes": "the top layers", "about": "These values are gathered from the members' own records, and the series may have further members that aren't given here. A pair of members is compared in the methods that have both. The methods disagree on it if two put it in opposite orders, each by more than any stated margin, and it's otherwise too close to tell if one is within that margin. Signs are counted likewise. A percentage is null where the mean size is within the margin. Agreement between methods doesn't show that they're right.", "quantities": [{"quantity": "the barrier from the lowest earlier minimum on the surface to the saddle, in eV", "methods_and_checks": ["Plane-wave PAW DFT on slabs in the DFT code, with no zero-point terms. A learned potential proposed the structures, r²SCAN+rVV10 converged them, and any other method is a single point on those. This sort of step hasn't been checked against measurements. Where 17 of our saddles' energies from the gas were set against experiments, mostly for small molecules on silicon and metals, r²SCAN+rVV10 was off by 0.38 eV on average (70% of their mean size), and too low in 16. On the same structures the error was 0.30 eV (55%) in rev-vdW-DF2, 0.28 eV (51%) in RPBE. RPBE has no dispersion term, so can put a state that dispersion binds, as it does a large adsorbed molecule, far too high. The methods' agreement is therefore also counted without it."], "members": [{"member": "the crystal's own", "note": "No path was found."}, {"member": "with its top layer of Ge", "r²SCAN+rVV10": 0.8, "HSE06-D3(BJ)": 0.71, "rev-vdW-DF2": 0.57, "RPBE": 0.64}, {"member": "with its top layer of Sb", "note": "Its own record lists a doubt. The program warned of one of its states in HSE06-D3(BJ).", "r²SCAN+rVV10": 1.0, "HSE06-D3(BJ)": 1.08, "rev-vdW-DF2": 0.77, "RPBE": 0.84}], "agreement": {"margin": 0.03, "all methods but RPBE": {"on_each_member's_sign": {"agree": 2, "disagree": 0}, "on_each_pair's_order": {"agree": 1, "disagree": 0}}, "all methods": {"on_each_member's_sign": {"agree": 2, "disagree": 0}, "on_each_pair's_order": {"agree": 1, "disagree": 0}}, "HSE06-D3(BJ) against r²SCAN+rVV10": {"on_each_member's_sign": {"agree": 2, "disagree": 0}, "on_each_pair's_order": {"agree": 1, "disagree": 0}, "mean_difference": -0.005, "mean_absolute_difference_as_percent_of_the_mean_size": 9.4, "mean_absolute_difference_in_changes_between_members_as_percent_of_their_mean_size": 85.0}, "rev-vdW-DF2 against r²SCAN+rVV10": {"on_each_member's_sign": {"agree": 2, "disagree": 0}, "on_each_pair's_order": {"agree": 1, "disagree": 0}, "mean_difference": -0.23, "mean_absolute_difference_as_percent_of_the_mean_size": 25.6, "mean_absolute_difference_in_changes_between_members_as_percent_of_their_mean_size": 0.0}, "RPBE against r²SCAN+rVV10": {"on_each_member's_sign": {"agree": 2, "disagree": 0}, "on_each_pair's_order": {"agree": 1, "disagree": 0}, "mean_difference": -0.16, "mean_absolute_difference_as_percent_of_the_mean_size": 17.8, "mean_absolute_difference_in_changes_between_members_as_percent_of_their_mean_size": 0.0}}}, {"quantity": "the largest rise on the whole way from the reactants to the products, any desorption included, in eV", "methods_and_checks": ["Plane-wave PAW DFT on slabs in the DFT code, with no zero-point terms. A learned potential proposed the structures, r²SCAN+rVV10 converged them, and any other method is a single point on those. This sort of step hasn't been checked against measurements. Where 17 of our saddles' energies from the gas were set against experiments, mostly for small molecules on silicon and metals, r²SCAN+rVV10 was off by 0.38 eV on average (70% of their mean size), and too low in 16. On the same structures the error was 0.30 eV (55%) in rev-vdW-DF2, 0.28 eV (51%) in RPBE. RPBE has no dispersion term, so can put a state that dispersion binds, as it does a large adsorbed molecule, far too high. The methods' agreement is therefore also counted without it."], "members": [{"member": "the crystal's own", "note": "No path was found."}, {"member": "with its top layer of Ge", "r²SCAN+rVV10": 0.8, "HSE06-D3(BJ)": 0.71, "rev-vdW-DF2": 0.57, "RPBE": 0.64}, {"member": "with its top layer of Sb", "note": "Its own record lists a doubt. The program warned of one of its states in HSE06-D3(BJ).", "r²SCAN+rVV10": 1.0, "HSE06-D3(BJ)": 1.08, "rev-vdW-DF2": 0.77, "RPBE": 0.84}], "agreement": {"margin": 0.03, "all methods but RPBE": {"on_each_member's_sign": {"agree": 2, "disagree": 0}, "on_each_pair's_order": {"agree": 1, "disagree": 0}}, "all methods": {"on_each_member's_sign": {"agree": 2, "disagree": 0}, "on_each_pair's_order": {"agree": 1, "disagree": 0}}, "HSE06-D3(BJ) against r²SCAN+rVV10": {"on_each_member's_sign": {"agree": 2, "disagree": 0}, "on_each_pair's_order": {"agree": 1, "disagree": 0}, "mean_difference": -0.005, "mean_absolute_difference_as_percent_of_the_mean_size": 9.4, "mean_absolute_difference_in_changes_between_members_as_percent_of_their_mean_size": 85.0}, "rev-vdW-DF2 against r²SCAN+rVV10": {"on_each_member's_sign": {"agree": 2, "disagree": 0}, "on_each_pair's_order": {"agree": 1, "disagree": 0}, "mean_difference": -0.23, "mean_absolute_difference_as_percent_of_the_mean_size": 25.6, "mean_absolute_difference_in_changes_between_members_as_percent_of_their_mean_size": 0.0}, "RPBE against r²SCAN+rVV10": {"on_each_member's_sign": {"agree": 2, "disagree": 0}, "on_each_pair's_order": {"agree": 1, "disagree": 0}, "mean_difference": -0.16, "mean_absolute_difference_as_percent_of_the_mean_size": 17.8, "mean_absolute_difference_in_changes_between_members_as_percent_of_their_mean_size": 0.0}}}, {"quantity": "the reaction energy, in eV", "methods_and_checks": ["Plane-wave PAW DFT on slabs in the DFT code, with no zero-point terms. A learned potential proposed the structures, r²SCAN+rVV10 converged them, and any other method is a single point on those. This sort of step hasn't been checked against measurements. Where 17 of our saddles' energies from the gas were set against experiments, mostly for small molecules on silicon and metals, r²SCAN+rVV10 was off by 0.38 eV on average (70% of their mean size), and too low in 16. On the same structures the error was 0.30 eV (55%) in rev-vdW-DF2, 0.28 eV (51%) in RPBE. RPBE has no dispersion term, so can put a state that dispersion binds, as it does a large adsorbed molecule, far too high. The methods' agreement is therefore also counted without it."], "members": [{"member": "the crystal's own", "note": "Its own record says why its value may be off, so it's left out here."}, {"member": "with its top layer of Ge", "r²SCAN+rVV10": -0.53, "HSE06-D3(BJ)": -0.52, "rev-vdW-DF2": -0.52, "RPBE": -0.51}, {"member": "with its top layer of Sb", "note": "Its own record lists a doubt. ", "r²SCAN+rVV10": -0.52, "HSE06-D3(BJ)": -0.49, "rev-vdW-DF2": -0.48, "RPBE": -0.5}], "agreement": {"margin": 0.03, "all methods but RPBE": {"on_each_member's_sign": {"agree": 2, "disagree": 0}, "on_each_pair's_order": {"agree": 0, "disagree": 0, "too_close_to_tell": 1}}, "all methods": {"on_each_member's_sign": {"agree": 2, "disagree": 0}, "on_each_pair's_order": {"agree": 0, "disagree": 0, "too_close_to_tell": 1}}, "HSE06-D3(BJ) against r²SCAN+rVV10": {"on_each_member's_sign": {"agree": 2, "disagree": 0}, "on_each_pair's_order": {"agree": 0, "disagree": 0, "too_close_to_tell": 1}, "mean_difference": 0.02, "mean_absolute_difference_as_percent_of_the_mean_size": 3.8, "mean_absolute_difference_in_changes_between_members_as_percent_of_their_mean_size": null}, "rev-vdW-DF2 against r²SCAN+rVV10": {"on_each_member's_sign": {"agree": 2, "disagree": 0}, "on_each_pair's_order": {"agree": 0, "disagree": 0, "too_close_to_tell": 1}, "mean_difference": 0.025, "mean_absolute_difference_as_percent_of_the_mean_size": 4.8, "mean_absolute_difference_in_changes_between_members_as_percent_of_their_mean_size": null}, "RPBE against r²SCAN+rVV10": {"on_each_member's_sign": {"agree": 2, "disagree": 0}, "on_each_pair's_order": {"agree": 0, "disagree": 0, "too_close_to_tell": 1}, "mean_difference": 0.02, "mean_absolute_difference_as_percent_of_the_mean_size": 3.8, "mean_absolute_difference_in_changes_between_members_as_percent_of_their_mean_size": null}}}]}